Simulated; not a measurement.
{"material": "amorphous Si₉₀H₁₀ at 2.382 g/cm³", "family": "covalent amorphous films", "design": {"base": "Si", "second": "H", "second_percent": 10, "third": null, "third_percent": 0, "fourth": null, "fourth_percent": 0, "packing": 104}, "nominal_atomic_percent": {"H": 10.0, "Si": 90.0}, "method": "One cell of this glass, which learned potentials quenched from the melt and DFT then relaxed. One cell's values scatter about the glass's. Springs hindered gas molecules from forming while it was hot, and where there is Si they also hinder any O from bonding to C or H. The density is an input. So fast a quench leaves far more dangling bonds than a real film has, and the composition may really crystallise or unmix. VASP then calculated the cells in r²SCAN+rVV10 at one k-point, without spin. A cell counts as relaxed if no force is over 0.15 eV/Å. A learned potential proposes how the ions follow a strain or a field, and directions in which it slides are pinned. That can leave one cell's modulus a fifth too high. The moduli are Voigt's averages, an upper bound. Neighbours are counted within 0.4 Å of the sum of their covalent radii but not across four-membered rings, and their means are over the atoms other than hydrogen. The mean bond length averages each kind of bond's median, and leaves out bonds to hydrogen. The formation energy is from the elements' crystals and molecules, whose runs had their own cutoff and k-meshes, with no correction. The electrons' responses are plain r²SCAN's. The spectrum is of independent electrons on a finer mesh, with the empty bands raised by HSE06's shift. The index is at 633 nm, from ε∞ in a finite field, with that spectrum's dispersion. A defect's absorption can pull a cell's index below √ε∞.", "check_against_measurements": {"summary": "Against measurements on deposited films, at their measured densities, this method's mean error, and its root-mean-square error in a change, were: Young's modulus 15% high and 31% (9 cases, and 4 with no value); index 31% high and 76% (10 cases, and 7 with no value); dielectric constant κ 4% low and 23% (13 cases, and 1 with no value). Over amorphous materials of all sorts, they were 1% high and 2% for 50 bond lengths, and 1% high and 13% for 53 coordination numbers. The index did no better than predicting no change. No formation energy or thermal conductivity was compared.", "properties": {"Young's modulus": {"bar": "missed, with an error in a change of 31%, against a bar of 22% and 143% for predicting no change", "least_change_taken_as_resolved": "37%"}, "dielectric constant κ": {"bar": "missed, with an error in a change of 23%, against a bar of 15% and 40% for predicting no change", "least_change_taken_as_resolved": "27%"}, "mean bond length": {"bar": "missed, with an error in a change of 2.7% among films, against a bar of 2% and 22% for predicting no change", "least_change_taken_as_resolved": "4%"}, "mean coordination number": {"bar": "missed, with an error in a change of 13% (15% among films), against a bar of 10% and 69% for predicting no change", "least_change_taken_as_resolved": "17%"}}, "failed": {"refractive index": "an error in a change of 76%, against a bar of 3.5% and 18% for predicting no change"}}, "atoms_in_the_cell": {"H": 10, "Si": 95}, "density_g_per_cm3": 2.382, "youngs_modulus_gpa": 114.82, "mean_coordination": 4.021, "mean_bond_length_angstrom": 2.342, "formation_energy_ev_per_atom": 0.278, "pressure_gpa": 3.105, "bulk_modulus_gpa": 81.835, "shear_modulus_gpa": 45.342, "hse06_gap_between_levels_at_gamma_ev": 0.145, "failures": ["It gave no response to a field. Its gap in r²SCAN is under 0.25 eV, which is too narrow for a finite field."], "structure_from_the_learned_potential": {"cubic_cell_side_angstrom": 12.313, "positions_angstrom": {"H": [[0.122, 8.984, 4.738], [9.124, 1.225, 5.952], [4.791, 9.164, 6.372], [8.211, 10.616, 3.294], [7.917, 7.284, 2.235], [10.111, 7.535, 5.287], [10.313, 5.428, 5.46], [9.853, 4.772, 10.085], [1.859, 11.569, 7.616], [0.043, 5.172, 6.807]], "Si": [[5.167, 8.838, 4.964], [7.213, 4.198, 2.72], [3.698, 3.672, 10.136], [2.628, 0.744, 1.872], [1.996, 6.784, 7.195], [12.183, 11.727, 0.341], [8.724, 3.805, 10.221], [1.27, 0.034, 3.691], [11.705, 7.113, 2.259], [9.158, 8.394, 4.532], [3.138, 11.607, 4.85], [0.578, 5.552, 3.626], [0.129, 10.664, 2.469], [11.473, 0.412, 4.762], [5.272, 8.458, 8.819], [11.498, 8.977, 11.58], [4.364, 4.952, 5.23], [4.698, 2.7, 4.715], [1.226, 8.723, 9.357], [10.403, 2.586, 1.612], [8.402, 1.159, 4.643], [7.81, 8.026, 0.947], [6.385, 11.947, 7.266], [2.419, 5.309, 9.009], [3.133, 10.624, 11.095], [8.455, 10.024, 5.972], [9.615, 9.502, 0.786], [1.634, 6.25, 12.219], [2.356, 6.244, 4.994], [5.194, 2.729, 8.685], [8.623, 2.772, 8.141], [1.914, 3.947, 2.451], [8.868, 11.306, 2.138], [5.427, 10.582, 1.654], [7.993, 6.507, 7.009], [3.102, 8.754, 7.866], [7.084, 7.407, 4.967], [0.062, 9.601, 6.105], [2.169, 10.485, 6.628], [10.157, 6.901, 8.029], [7.079, 11.67, 5.089], [10.011, 11.602, 8.427], [5.241, 10.903, 3.955], [5.791, 3.135, 1.179], [0.586, 2.049, 8.909], [2.61, 7.172, 10.407], [0.358, 4.355, 9.661], [5.493, 4.619, 7.323], [5.96, 5.857, 3.696], [12.147, 4.857, 11.872], [7.118, 11.803, 0.708], [3.949, 2.523, 2.531], [11.636, 2.594, 5.519], [10.665, 9.105, 2.856], [1.275, 1.276, 0.116], [10.358, 5.835, 0.771], [12.248, 7.888, 7.611], [10.017, 0.77, 3.008], [8.642, 6.648, 11.685], [1.647, 2.853, 6.819], [4.423, 0.715, 7.83], [0.788, 8.127, 0.781], [10.564, 11.079, 6.233], [2.074, 9.423, 2.197], [4.544, 6.983, 2.248], [8.823, 9.844, 9.459], [6.963, 5.33, 10.704], [4.091, 0.157, 10.052], [9.897, 7.865, 10.132], [0.273, 3.109, 0.992], [1.428, 2.427, 4.391], [11.791, 0.088, 9.652], [7.999, 0.611, 8.582], [7.04, 1.632, 12.307], [5.554, 8.457, 0.74], [7.052, 2.985, 4.662], [3.247, 1.353, 5.94], [7.666, 4.205, 6.563], [11.342, 4.95, 7.887], [3.373, 5.407, 1.065], [0.717, 10.636, 10.65], [9.521, 4.486, 2.501], [6.289, 1.195, 10.162], [10.874, 2.718, 7.693], [7.027, 9.808, 7.978], [4.987, 4.575, 11.87], [2.44, 1.751, 10.475], [10.315, 0.225, 11.472], [3.31, 11.034, 1.048], [3.24, 8.07, 3.815], [6.299, 6.355, 8.659], [10.917, 4.558, 4.413], [4.397, 8.633, 10.975], [9.251, 2.256, 11.936], [8.625, 10.924, 11.485]]}}, "structure_relaxed_by_dft": {"cubic_cell_side_angstrom": 12.313, "positions_angstrom": {"H": [[0.087, 8.909, 4.704], [9.098, 1.128, 5.942], [4.895, 9.257, 6.353], [8.176, 10.599, 3.319], [7.953, 7.34, 2.23], [10.143, 7.599, 5.33], [10.258, 5.541, 5.447], [9.83, 4.828, 10.088], [1.81, 11.549, 7.573], [0.065, 5.175, 6.756]], "Si": [[5.177, 8.845, 4.948], [7.177, 4.206, 2.683], [3.727, 3.663, 10.163], [2.599, 0.726, 1.861], [1.999, 6.748, 7.176], [12.143, 11.746, 0.388], [8.706, 3.851, 10.246], [1.282, 0.26, 3.76], [11.672, 7.096, 2.212], [9.167, 8.384, 4.521], [3.118, 11.653, 4.858], [0.524, 5.539, 3.591], [0.077, 10.749, 2.573], [11.362, 0.406, 4.638], [5.291, 8.457, 8.803], [11.566, 9.003, 11.601], [4.342, 4.902, 5.224], [4.771, 2.639, 4.742], [1.25, 8.705, 9.341], [10.402, 2.632, 1.652], [8.37, 1.125, 4.63], [7.828, 8.064, 0.927], [6.483, 11.871, 7.34], [2.445, 5.271, 8.986], [3.113, 10.598, 11.151], [8.441, 10.047, 5.92], [9.63, 9.537, 0.718], [1.648, 6.273, 12.227], [2.32, 6.204, 4.958], [5.198, 2.682, 8.689], [8.652, 2.79, 8.172], [1.991, 3.865, 2.557], [8.753, 11.246, 2.097], [5.38, 10.576, 1.624], [8.003, 6.488, 7.02], [3.117, 8.737, 7.821], [7.096, 7.378, 4.95], [0.048, 9.565, 6.058], [2.151, 10.465, 6.584], [10.166, 6.875, 8.025], [7.004, 11.679, 5.099], [10.08, 11.612, 8.405], [5.187, 10.917, 3.921], [5.761, 3.107, 1.181], [0.643, 2.046, 8.786], [2.609, 7.139, 10.394], [0.375, 4.317, 9.633], [5.448, 4.588, 7.324], [5.931, 5.847, 3.694], [12.185, 4.831, 11.862], [7.06, 11.769, 0.619], [3.975, 2.421, 2.576], [11.292, 2.612, 5.317], [10.631, 9.091, 2.824], [1.251, 1.296, 0.105], [10.355, 5.824, 0.677], [12.251, 7.879, 7.614], [9.894, 0.739, 2.907], [8.64, 6.689, 11.645], [2.033, 2.822, 6.947], [4.541, 0.559, 7.971], [0.812, 8.135, 0.82], [10.569, 11.088, 6.183], [2.001, 9.429, 2.316], [4.513, 6.993, 2.251], [8.914, 9.831, 9.437], [6.933, 5.361, 10.726], [4.101, 0.165, 10.184], [9.979, 7.867, 10.125], [0.306, 3.13, 1.075], [1.228, 2.625, 4.747], [11.854, 0.113, 9.627], [8.073, 0.613, 8.612], [7.086, 1.638, 0.035], [5.556, 8.442, 0.727], [7.097, 2.996, 4.648], [3.504, 1.255, 6.096], [7.644, 4.193, 6.589], [11.371, 4.942, 7.845], [3.322, 5.387, 1.133], [0.758, 10.656, 10.624], [9.459, 4.571, 2.432], [6.342, 1.193, 10.198], [10.885, 2.723, 7.576], [7.127, 9.738, 7.967], [4.96, 4.6, 11.916], [2.419, 1.767, 10.472], [10.348, 0.29, 11.432], [3.225, 10.975, 1.111], [3.226, 8.064, 3.857], [6.274, 6.338, 8.649], [10.775, 4.66, 4.36], [4.398, 8.619, 10.961], [9.29, 2.302, 11.948], [8.644, 10.975, 11.422]]}}, "run_times": ["melt and quenches on learned NEPs in LAMMPS, and an anneal on PET-MAD-S 1.6, 6 runs (105 to 111 atoms): 2,851 to 6,356 s each on 4 vCPUs (AMD EPYC, Intel Xeon).", "r²SCAN+rVV10 relaxation in VASP, 6 runs (105 to 111 atoms): 160 to 742 s each on 16 vCPUs (AMD EPYC, Intel Xeon).", "r²SCAN response to a field in VASP, with no result, 2 runs: 38 to 51 s each on 16 vCPUs (AMD EPYC, Intel Xeon).", "r²SCAN+rVV10 elastic constants in VASP, 5 runs (105 to 111 atoms): 367 to 720 s each on 16 vCPUs (AMD EPYC, Intel Xeon).", "HSE06 levels in VASP, 4 runs (105 to 111 atoms): 67 to 82 s each on 16 vCPUs (AMD EPYC).", "r²SCAN optical spectrum in VASP, 4 runs (105 to 111 atoms): 173 to 350 s each on 16 vCPUs (AMD EPYC, Intel Xeon).", "r²SCAN response to a field in VASP, 2 runs (105 to 106 atoms): 570 to 1,143 s each on 16 vCPUs (AMD EPYC, Intel Xeon).", "r²SCAN+rVV10 force constants in VASP, 2 runs (105 to 106 atoms): 324 to 361 s each on 16 vCPUs (AMD EPYC).", "r²SCAN+rVV10 elastic constants in VASP, with no result: 622 s on 16 vCPUs (Intel Xeon)."]}